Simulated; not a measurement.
{"formula": "CaCuSeF", "space_group": "P4/nmm", "property": "infrared spectrum", "method": {"name": "r²SCAN, from the harmonic vibrations at Γ and the Born charges", "program": "dft", "known_error": "In our tests of r²SCAN on 200 measured infrared and Raman lines of 41 crystals, half of the frequencies were within 1.6% and nine in ten within 7%, soft ones worst, but no intensity was compared with a measurement."}, "notes": ["By symmetry, the optical modes are 2A1g + 2B1g + 4Eg, seen in Raman spectra alone; and 3A2u + 3Eu, seen in infrared spectra alone.", "Only a few kinds of bond are examined in naming a mode's motion, so it may also stretch others.", "The lines are at their harmonic, transverse frequencies. Stability away from Γ wasn't calculated. Intensities are areas, averaged over directions and for a mole of the formula as it's written. A relative one has the largest as 100, and is null where symmetry forbids the line. Brackets give the direction of the field that is absorbed. Only the main shares of the kinetic energy are given.", "The remaining notes are on the crystal's structure and ground state.", "r²SCAN puts Cu's and Ag's filled d levels too high, so such a compound's gap is typically 0.6 to 1.1 eV too narrow, and can close."], "caution": "Some of these results are doubtful; see the notes after them.", "structure": {"origin_choice": 2, "cell": {"a": 3.885, "c": 8.652}, "sites": [["Ca", "2c", 0.25, 0.25, 0.3488], ["Cu", "2a", 0.75, 0.25, 0], ["Se", "2c", 0.25, 0.25, 0.8177], ["F", "2b", 0.75, 0.25, 0.5]], "relaxed_in": "r²SCAN", "starting_structure": "a calculated one, made by putting other elements into a structure from the Materials Project or the Crystallography Open Database and relaxing it with the learned potential PET-OMat"}, "values": {"infrared_active_lines": 6, "strongest_line_cm-1": 254, "its_intensity_km_per_mol": 480, "total_intensity_km_per_mol": 1262, "highest_polar_longitudinal_frequency_cm-1": 431, "lines": [{"frequency_cm-1": 71, "symmetry": "Eg", "relative_intensity": null, "raman_active": true, "kinetic_energy": "Cu 60%, Se 37%"}, {"frequency_cm-1": 76, "symmetry": "Eu (⊥ c)", "relative_intensity": 0, "raman_active": false, "kinetic_energy": "Cu 58%, Ca 26%", "motion": "stretches Cu–Se"}, {"frequency_cm-1": 99, "symmetry": "B1g", "relative_intensity": null, "raman_active": true, "kinetic_energy": "Cu 100%", "motion": "stretches Cu–Se"}, {"frequency_cm-1": 122, "symmetry": "A2u (∥ c)", "relative_intensity": 5, "raman_active": false, "kinetic_energy": "Ca 51%, Cu 33%"}, {"frequency_cm-1": 127, "symmetry": "Eu (⊥ c)", "relative_intensity": 43, "raman_active": false, "kinetic_energy": "Se 59%, Ca 20%", "motion": "stretches Cu–Se"}, {"frequency_cm-1": 148, "symmetry": "Eg", "relative_intensity": null, "raman_active": true, "kinetic_energy": "Se 38%, Cu 35%, Ca 26%", "motion": "stretches Cu–Se"}, {"frequency_cm-1": 157, "symmetry": "A2u (∥ c)", "relative_intensity": 29, "raman_active": false, "kinetic_energy": "Se 52%, Cu 34%", "motion": "stretches Cu–Se"}, {"frequency_cm-1": 176, "symmetry": "A1g", "relative_intensity": null, "raman_active": true, "kinetic_energy": "Se 95%", "motion": "stretches Cu–Se"}, {"frequency_cm-1": 178, "symmetry": "Eg", "relative_intensity": null, "raman_active": true, "kinetic_energy": "Ca 68%, Se 24%"}, {"frequency_cm-1": 241, "symmetry": "B1g", "relative_intensity": null, "raman_active": true, "kinetic_energy": "F 100%", "motion": "stretches Ca–F"}, {"frequency_cm-1": 254, "symmetry": "Eu (⊥ c)", "relative_intensity": 100, "raman_active": false, "kinetic_energy": "F 66%, Ca 34%", "motion": "stretches Ca–F"}, {"frequency_cm-1": 261, "symmetry": "A1g", "relative_intensity": null, "raman_active": true, "kinetic_energy": "Ca 95%"}, {"frequency_cm-1": 317, "symmetry": "A2u (∥ c)", "relative_intensity": 85, "raman_active": false, "kinetic_energy": "F 76%, Ca 17%", "motion": "stretches Ca–F"}, {"frequency_cm-1": 334, "symmetry": "Eg", "relative_intensity": null, "raman_active": true, "kinetic_energy": "F 96%", "motion": "stretches Ca–F"}]}, "ground_state": {"method": "r²SCAN", "program": "dft", "energy_above_hull_meV_per_atom": 11, "magnetic_order": "none"}, "notes_on_the_results": {"notes": ["The second strongest line, at 317 cm⁻¹, is 85% as strong as the strongest, so a small error could make them change places.", "The Born charges, as means over directions and each element's atoms, are 2.86 for Ca, 0.79 for Cu, −1.95 for Se and −1.70 for F. A line's dipole needn't follow from the mean Born charges, since their principal values run from 0.44 to 0.96 for Cu, from −2.27 to −1.31 for Se and from −2.38 to −1.35 for F."]}, "run_times": {"this_property": ["r²SCAN DFPT Γ-point phonons, permittivity and Born charges with their ground state (8 atoms, 100 k-points, 324-point k-mesh for the density and further k-points of its own for the field's response): 29 s on 16 vCPUs (Intel Xeon)."]}}